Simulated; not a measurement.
{"formula": "Mn5Pd6Sb", "space_group": "P2/m", "property": "relaxed structure and formation energy", "method": {"name": "r²SCAN", "program": "dft", "known_error": "On magnetic metals in our tests, it missed measured formation enthalpies by 0.08 eV per atom and volumes by 2% on average. Its competing phases and elements may have used any of our builds. Put on one zero, their energies agreed within 0.13 meV per atom in nine of ten, but about one magnetic run in fifty ended in another state."}, "notes": ["A learned potential took the relaxation's first steps, and DFT finished it. No distortion of lower symmetry was looked for, except any that an order of spins or orbitals brings, so the crystal may be unstable against one.", "The values with spin–orbit coupling rest on a further run, with no atom moved and the spins started along c. All the others leave it out.", "The hull is built from a list of measured and predicted phases of these elements, in the same method. Most of those were relaxed by a learned potential and then loosely by DFT, which in a few left the potential's cell as it was.", "In our tests the cohesive energies of 22 transition metals missed by 0.4 eV per atom on average, and a compound carries its elements' errors in proportion.", "The states at the Fermi level are averaged over about 0.1 eV.", "A label such as Mn1 counts that element's sites, in the structure's order.", "The formation energy is relative to antiferromagnetic δ-Mn (lower in r²SCAN than its usual form), fcc Pd (ferromagnetic in r²SCAN, unlike the real metal; the moments lower that metal by about 10 meV per Pd atom) and rhombohedral Sb.", "Our list of phases has no other structure of this formula, so none was compared.", "r²SCAN can give a metal moments that are too large, or that the real one lacks, and can choose the wrong order.", "r²SCAN's large moments on Mn made several metals' volumes over 5% too large in our tests."], "structure": {"cell": {"a": 4.66, "b": 5.809, "c": 6.87, "beta": 96.35}, "sites": [["Mn", "1a", 0, 0, 0], ["Mn", "2m", 0.3341, 0, 0.6624], ["Mn", "2n", 0.336, 0.5, 0.6595], ["Pd", "2j", 0.5, 0.2436, 0], ["Pd", "4o", 0.1684, 0.2473, 0.3368], ["Sb", "1b", 0, 0.5, 0]], "relaxed_in": "r²SCAN", "before_relaxation": {"source": "a calculated one from the Alexandria database", "space_group": "P2/m", "cell": {"a": 4.593, "b": 5.991, "c": 6.994, "beta": 101.32}, "sites": [["Mn", "1a", 0, 0, 0], ["Mn", "2m", 0.3273, 0, 0.6645], ["Mn", "2n", 0.326, 0.5, 0.6621], ["Pd", "2j", 0.5, 0.2408, 0], ["Pd", "4o", 0.1763, 0.247, 0.3398], ["Sb", "1b", 0, 0.5, 0]]}}, "values": {"formation_energy_eV_per_atom": -0.482, "energy_above_hull_meV_per_atom": 43, "cohesive_energy_eV_per_atom": 4.09, "band_gap_eV": 0.0, "states_at_fermi_level_per_eV_per_atom": 0.36, "unenhanced_sommerfeld_coefficient_mJ_per_K2_per_mol_of_atoms": 0.86, "density_g_per_cm3": 9.3, "volume_Å3_per_atom": 15.4, "magnetic_order": "antiferromagnetic", "kind_of_order_is_decided_in_this_method": true, "net_moment_μB_per_formula_unit": 0.0, "formation_energy_with_spin_orbit_eV_per_atom": -0.478, "band_gap_with_spin_orbit_eV": 0.0, "states_at_fermi_level_with_spin_orbit_per_eV_per_atom": 0.36, "dimensions_of_bonding": 3, "is_polar": false, "nearest_neighbours_Å": {"Mn–Pd": 2.7, "Pd–Sb": 2.77}, "neighbours": {"Mn1": "8 Pd (4 at 2.73 and 4 at 2.76 Å), 2 Sb at 2.90 Å and 2 Mn at 2.93 Å [cuboctahedron]", "Mn2": "8 Pd (2 at 2.70, 2 at 2.73 and 4 at 2.75 Å) and 4 Mn (1 at 2.85, 2 at 2.90 and 1 at 2.93 Å) [cuboctahedron]", "Mn3": "8 Pd at 2.70 to 2.81 Å, 3 Mn (1 at 2.81 and 2 at 2.90 Å) and 1 Sb at 2.96 Å [cuboctahedron]", "Pd1": "6 Mn (2 at 2.73, 2 at 2.75 and 2 at 2.81 Å), 2 Sb at 2.77 Å and 4 Pd (1 at 2.83, 2 at 2.92 and 1 at 2.98 Å) [cuboctahedron]", "Pd2": "7 Mn at 2.70 to 2.77 Å, 1 Sb at 2.78 Å and 4 Pd at 2.87 to 2.94 Å [cuboctahedron]", "Sb": "8 Pd (4 at 2.77 and 4 at 2.78 Å) and 4 Mn (2 at 2.90 and 2 at 2.96 Å) [cuboctahedron]"}, "lowest_mixture_of_other_formulas": [{"formula": "MnPd", "space_group": "P4/mmm", "share_of_atoms": 0.833, "formation_energy_eV_per_atom": -0.544, "structure_is_from": "the Materials Project"}, {"formula": "PdSb", "space_group": "P6_3/mmc", "share_of_atoms": 0.167, "formation_energy_eV_per_atom": -0.429, "structure_is_from": "the Materials Project"}], "energy_above_that_mixture_meV_per_atom": 43}, "run_times": {"relaxation_and_ground_state": ["The learned potential PET-OMat, first guess at the structure, which DFT may not use (12 atoms): 13 s on 4 vCPUs (Intel Xeon).", "r²SCAN single point (12 atoms, 54 k-points, spin-polarised): 29 s on 4 vCPUs (Intel Xeon).", "r²SCAN single point, 54 runs (spin-polarised): from 7 s (12 atoms, 280 k-points, light settings) to 99 s (24 atoms, 144 k-points, light settings) on 16 vCPUs, summing to 34 min.", "r²SCAN relaxation, 5 runs (spin-polarised): from 36 s (12 atoms, 224 k-points, 5 steps) to 77 s (24 atoms, 112 k-points, 7 steps) on 16 vCPUs, summing to 4.8 min.", "r²SCAN single point with band energies (24 atoms, 240 k-points, bands at 176 k-points, spin-polarised): 3.2 min on 16 vCPUs (Intel Xeon).", "r²SCAN single point with density of states (24 atoms, 60 k-points, 480-point k-mesh for the density of states, spin-polarised): 64 s on 16 vCPUs (Intel Xeon).", "r²SCAN+SOC single point with density of states (24 atoms, 60 k-points, 480-point k-mesh for the density of states): 5.3 min on 16 vCPUs (Intel Xeon).", "Together these used 13 vCPU-hours."]}}